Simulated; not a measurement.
{"formula": "Mg2AuInSe4", "space_group": "I-42m", "property": "orbital make-up of the electronic states", "method": {"name": "r²SCAN+rVV10, with Löwdin's projections of the states", "program": "our DFT code", "known_error": "In our tests on 61 crystals, our DFT code and VASP agreed within 0.05 eV on a centre and 1 point on a share nine times in ten, but another choice of orbitals often changes a share by 10 to 60% of itself, and typically moves a centre by 0.1 eV, or by 0.3 for an early metal's d and 0.7 for a metal's p."}, "notes": ["Our DFT code projects the states on free atoms' orbitals, made orthogonal by Löwdin's method, and our own script averages over energy, so counts and shares are approximate.", "A shell's centre is the mean energy of the middle 80% of its filled states, over all its element's atoms, and its marks are the means around their 10% and 90% points. Its count includes its share of the bonds, so a formally empty shell has one too.", "Energies are from the valence-band top, and states are counted down to −12 eV, or −17 for In 5s, In 5p and Se 4p. A shell may have gaps between its marks, so its centre is a mean and needn't be a level. Weight in a distant band can pull a mark far out, and the centre too.", "The shares of the highest filled and the lowest empty state are means over any states that are degenerate with them. Those within 0.3 eV can differ, since a flatter band nearby can outweigh that state.", "These states are calculated without spin–orbit coupling, which would split Au 5d, In 5p and Se 4p."], "caution": "Some of these results are doubtful; see the notes after them.", "structure": {"cell": {"a": 6.027, "c": 11.69}, "sites": [["Mg", "4d", 0, 0.5, 0.25], ["Au", "2a", 0, 0, 0], ["In", "2b", 0, 0, 0.5], ["Se", "8i", 0.2478, 0.2478, 0.3719]], "relaxed_in": "r²SCAN+rVV10", "starting_structure": "a calculated one from the Alexandria database"}, "values": {"filled_shells": {"Au 5d": {"electrons_per_atom": 9.8, "centre_eV": -2.48, "lower_mark_eV": -3.9, "upper_mark_eV": -0.4}, "In 5s": {"electrons_per_atom": 1.0, "centre_eV": -6.4, "lower_mark_eV": -13.1, "upper_mark_eV": -3.8}, "In 5p": {"electrons_per_atom": 1.6, "centre_eV": null, "lower_mark_eV": null, "upper_mark_eV": -1.5}, "Se 4p": {"electrons_per_atom": 5.0, "centre_eV": -2.61, "lower_mark_eV": -4.5, "upper_mark_eV": -0.5}}, "shares_within_0.3_eV_of_the_valence_band_top_percent": {"Se 4p": 63, "Au 5d": 32, "In 5p": 1, "the rest": 5}, "shares_within_0.3_eV_of_the_conduction_band_bottom_percent": {"In 5s": 18, "Se 4p": 17, "Au 5d": 2, "In 5p": 1, "the rest": 63}, "shares_of_the_highest_filled_state_percent": {"Se 4p": 68, "Au 5d": 28, "the rest": 4}, "shares_of_the_lowest_empty_state_percent": {"In 5s": 19, "Se 4p": 9, "Au 5d": 1, "the rest": 71}}, "ground_state": {"method": "r²SCAN+rVV10", "program": "our DFT code", "energy_above_hull_meV_per_atom": 84, "magnetic_order": "none"}, "notes_on_the_results": {"notes": ["Part of In 5p lies far down, among the s bands, which pull its lower mark down to −12.6 eV, and can pull its centre too, which comes out at −5.55 eV, so neither is given as a value.", "The rest of the states lies in shells that aren't named, such as most elements' outer s, or in no orbital, as between the atoms. At the conduction-band bottom it is so large that the named shells are a poor description. Most metals' empty p shells aren't projected on, so their neighbours' counts and shares take in part of that weight.", "The remaining notes are on the crystal's structure and ground state.", "At its size, the gap in r²SCAN+rVV10 is typically 20 to 40% too narrow, by our tests, and can be under half the real one."]}, "run_times": {"this_property": ["Our DFT code, r²SCAN+rVV10 single point with density of states (8 atoms, 5×5×5 k-mesh, 11×11×11 k-mesh for the density of states): 22 s on 16 vCPUs (AMD EPYC)."]}}